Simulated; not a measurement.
{"formula": "DyVO4", "space_group": "I4_1/amd", "property": "relaxed structure and ground state", "method": {"name": "vdW-DF-cx", "program": "VASP 6.6.1", "in_general": "The crystal is relaxed with density functional theory in VASP, a plane-wave PAW code, using vdW-DF-cx, a nonlocal van der Waals functional, with spin. DFT starts from a learned potential's guess (PET-MAD or PET-OMat) where that lies near the starting structure, and from the starting structure too where the guess goes far. A few collinear magnetic orders are tried wherever a moment survives, and the relaxation keeps the starting symmetry unless such an order lowers it. All this is at 0 K, for perfectly ordered crystals, without zero-point energy, spin–orbit coupling or a Hubbard U. VASP gives the energies, forces and stresses, and our own optimiser moves the atoms and the cell, with the stress corrected for the finite cutoff.", "caveats": ["Holding 4f in the core can leave false steps in formation energy against La and Lu, which keep it in the valence. We haven't measured them in vdW-DF-cx. A frozen 4f shell overstates the lanthanides' contraction. In our r²SCAN tests against measured cells, insulators' volumes were typically 2% too large with Pr or Nd and 1 to 2% too small with Dy to Tm, against 0.5% too large with Y, La or Lu.", "Our PAW files hold the 4f electrons of Dy in the core, as those of a trivalent ion, so its 4f moments and levels are left out unless a method treats that shell by name."]}, "notes": ["Dy is calculated as trivalent, with its 4f electrons held in the core, so their moment and levels are left out.", "Holding 4f in the core can leave false steps in formation energy against La and Lu, which keep it in the valence. We haven't measured them in vdW-DF-cx. A frozen 4f shell overstates the lanthanides' contraction. In our r²SCAN tests against measured cells, insulators' volumes were typically 2% too large with Pr or Nd and 1 to 2% too small with Dy to Tm, against 0.5% too large with Y, La or Lu."], "structure": {"origin_choice": 2, "cell": {"a": 7.121, "c": 6.257}, "sites": [["Dy", "4a", 0, 0.75, 0.125], ["V", "4b", 0, 0.25, 0.375], ["O", "16h", 0, 0.0652, 0.2002]], "relaxed_in": "vdW-DF-cx", "starting_structure": "a measured one from the Crystallography Open Database", "before_relaxation": {"space_group": "I4_1/amd", "origin_choice": 2, "cell": {"a": 7.143, "c": 6.313}, "sites": [["Dy", "4a", 0, 0.75, 0.125], ["V", "4b", 0, 0.25, 0.375], ["O", "16h", 0, 0.065, 0.199]]}}, "values": {"volume_Å3_per_atom": 13.22, "density_g_per_cm3": 5.81, "formation_energy_eV_per_atom": -3.148, "band_gap_eV": 2.92, "least_direct_gap_eV": 2.92, "magnetic_order_without_4f_moments": "none"}, "measured": ["Measured at an unlisted temperature: a = 7.143 Å and c = 6.313 Å (Fuess and Kallel, Journal of Solid State Chemistry 5, 11, 1972; COD 1526060). The relaxed volume is 1.5% smaller. In the measured cell, the relaxed fractional coordinates put every atom within 0.01 Å of its measured place."], "notes_on_the_results": {"notes": ["Relaxed DyVO₄: space group I4_1/amd, 12 atoms in the primitive cell, 13.22 Å³ per atom, 5.81 g/cm³", "Neighbours: Dy has 8 O (4 at 2.29 and 4 at 2.42 Å) [distorted DyO₈ triangular dodecahedron]. V has 4 O at 1.71 Å [VO₄ tetrahedron, angles 101 to 114°]. O has 1 V at 1.71 Å and 2 Dy at 2.29 and 2.42 Å. The shortest Dy–V distance is 3.13 Å, Dy–Dy 3.89 Å and V–V 3.89 Å.", "Formation energy: −3.148 eV per atom, from hcp Dy (space group P6_3/mmc), bcc V (space group Im-3m) and O₂ molecules.", "Magnetism: no moments survive from a start with parallel spins. Dy's 4f moment is left out, since its 4f electrons are held in the core.", "Band gap (vdW-DF-cx): 2.92 eV, direct, at Γ."]}, "run_times": {"this_calculation": ["VASP, vdW-DF-cx single point, 2 runs (12 atoms): 57 s (3×3×3 k-mesh, spin-polarised, light settings) and 77 s (5×5×5 k-mesh) on 16 vCPUs.", "The learned potential PET-OMat, finite-difference Hessian to precondition DFT's relaxation (12 atoms): 12 s on 4 vCPUs (AMD EPYC).", "VASP, vdW-DF-cx relaxation (12 atoms, 3×3×3 k-mesh, 3 steps): 80 s on 16 vCPUs (AMD EPYC).", "VASP, vdW-DF-cx single point with band energies (12 atoms, 4×4×4 k-mesh, bands at 79 k-points): 1.8 min on 16 vCPUs (Intel Xeon).", "Together these used 86 vCPU-minutes."]}}